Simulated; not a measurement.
{"formula": "ZrGaAl6", "space_group": "Cmmm", "property": "Bader charges", "method": {"name": "r²SCAN, with Bader's analysis of the density", "program": "our DFT code", "known_error": "In our tests on over 100 crystals, our DFT code's and VASP's mean charges of an element differed by 0.01 e in the median, and by about 0.3 e at most, in perchlorates, where our DFT code's match a calculation with all the electrons."}, "notes": ["Sites are numbered by element in the order of the structure's list, and are given only where an element's atoms differ by 0.05 e or more.", "A Bader charge is not an oxidation state: in a salt it's usually smaller, and in an alloy it also counts how the atoms share the space.", "Our own script averages the atoms' charges, and gives any maximum of the density on a bond between two like atoms of a non-metal or metalloid to those atoms.", "Electrons between the atoms, as in an electride, count as an atom's unless the density has a maximum there."], "caution": "The crystal's structure or ground state is in some doubt; see the notes after the results.", "values": {"mean_charges_e": {"Zr": 0.85, "Ga": -0.94, "Al": 0.01}, "charges_of_unlike_sites_e": {"Al1": 0.13, "Al2": 0.05, "Al3": -0.14}, "mean_basin_volumes_Å3": {"Zr": 16.4, "Ga": 20.4, "Al": 16.5}}, "structure": {"cell": {"a": 5.938, "b": 9.453, "c": 4.832}, "sites": [["Zr", "2a", 0, 0, 0], ["Ga", "2b", 0.5, 0, 0], ["Al", "4e", 0.25, 0.25, 0], ["Al", "4h", 0.2823, 0, 0.5], ["Al", "4j", 0, 0.2245, 0.5]], "relaxed_in": "r²SCAN", "starting_structure": "a calculated one from the Alexandria database"}, "ground_state": {"method": "r²SCAN", "program": "our DFT code", "energy_above_hull_meV_per_atom": 121, "magnetic_order": "antiferromagnetic", "kind_of_order_is_decided_in_this_method": false}, "notes_on_the_results": {"notes": ["The remaining notes are on the crystal's structure and ground state.", "The magnetic order is undecided, since the lowest states are too close to rank with confidence. DFT often gives a metal weak moments that the real one lacks, so this one's may not be real."]}, "run_times": {"this_property": ["Our DFT code, r²SCAN single point with Bader charges (16 atoms, 336 k-points, spin-polarised): 47 s on 16 vCPUs (AMD EPYC)."]}}